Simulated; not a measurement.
{"formula": "Li8PbO6", "space_group": "R-3", "property": "point defect", "of": {"defect": "Cr on Li's site", "site_is_one_of": [["Li", "6c", 0, 0, 0.3491], ["Li", "18f", 0.0199, 0.3712, 0.8787]]}, "method": {"name": "DD-RSH-CAM supercell at one k-point, with the atoms held where r²SCAN left them after a search in PBEsol, and corrected for its size", "program": "VASP 6.6.1, with our DFT code for the band gap and the permittivities, and pydefect 0.10.1 for the correction", "known_error": "Only four levels of V to Ni in semiconductors were checked, which were 0.5 eV from measured ones on average and up to 1.2."}, "notes": ["Charges from +5 to −3 were calculated, in a supercell of 90 atoms whose images lie 9.9 Å apart. There, at one mean-value k-point, away from Γ, VASP relaxed 53 defect structures with PBEsol, and then, with r²SCAN, the best at each charge that the defect held. A relaxation stops, often at its first step in the second functional, once it is predicted to gain under 4 meV more in the first or 8 meV in the second, and that gain is counted. One that runs out of steps may have up to 50 meV left. The size correction (after Kumagai and Oba) uses a static permittivity of 11.9 to 12.2 by axis.", "Only the nearest neighbours are listed, so longer bonds may be left out.", "The remaining notes are on the crystal's structure and ground state.", "The gap in r²SCAN is typically 20 to 30% too narrow, by our tests."], "caution": "Some of these results are doubtful; see the notes after them.", "structure": {"cell": {"a": 5.521, "c": 15.626}, "sites": [["Li", "6c", 0, 0, 0.3491], ["Li", "18f", 0.0199, 0.3712, 0.8787], ["Pb", "3a", 0, 0, 0], ["O", "18f", 0.0083, 0.3559, 0.7507]], "relaxed_in": "r²SCAN", "starting_structure": "a measured one from the Crystallography Open Database"}, "values": {"host_band_gap_eV": 5.85, "stable_charges": [4, 3, 2, 1, -1, -3], "further_charges_may_be_stable": true, "transition_levels": [{"charges": "+4/+3", "above_valence_band_eV": 0.32, "below_conduction_band_eV": 5.53}, {"charges": "+3/+2", "above_valence_band_eV": 3.62, "below_conduction_band_eV": 2.24}, {"charges": "+2/+1", "above_valence_band_eV": 3.71, "below_conduction_band_eV": 2.14}, {"charges": "+1/-1", "above_valence_band_eV": 4.24, "below_conduction_band_eV": 1.62}, {"charges": "-1/-3", "above_valence_band_eV": 5.09, "below_conduction_band_eV": 0.77}]}, "ground_state": {"method": "r²SCAN", "program": "our DFT code", "energy_above_hull_meV_per_atom": 0, "magnetic_order": "none"}, "notes_on_the_results": {"notes": ["VASP then ran DD-RSH-CAM on nine of the defect's structures and on the perfect cell, with the atoms held. Those are the states that were stable in r²SCAN or might become so, with any other spin that lay lowest in PBEsol but that neither of the two could hold, and the hybrid hasn't tested any other charge. The valence-band top is the perfect cell's highest level, moved by r²SCAN's step from its k-point to the true top, and the gap of 5.9 eV is DD-RSH-CAM's by our DFT code. These values leave out spin–orbit coupling, which widens the ground state's gap by 0.02 eV. DD-RSH-CAM's share of exact exchange falls from 100% at short range to 29% at long range, which is the inverse of the crystal's electronic permittivity, and is half way between at 0.4 Å.", "As the Fermi level rises through the gap, the defect's charge goes from +4 to +3, then +2, then +1, then −1, then −3. (+4/+3) lies 0.32 eV above the valence-band top and 5.53 eV below the conduction-band bottom. (+3/+2) lies 3.62 eV above the valence-band top and 2.24 eV below the conduction-band bottom. (+2/+1) lies 3.71 eV above the valence-band top and 2.14 eV below the conduction-band bottom. (+1/−1) lies 4.24 eV above the valence-band top and 1.62 eV below the conduction-band bottom. It takes more than one electron at once, but there the charge 0 lies 0.04 eV higher, so near that a negative U isn't shown. (−1/−3) lies 5.09 eV above the valence-band top and 0.77 eV below the conduction-band bottom. It takes more than one electron at once (negative U), and there the charge −2 lies 0.20 eV higher.", "Counting from the valence-band top, the study from r²SCAN's energies, in HSE06's gap of 4.1 eV, has (+4/+3) at 0.51 eV; (+3/+2) at 2.45 eV; (+2/+1) at 2.68 eV; (+1/0) at 3.04 eV; (0/−1) at 3.24 eV; (−1/−3) at 3.93 eV. That puts (+4/+3) 3.57 eV, (+3/+2) 1.63 eV, (+2/+1) 1.40 eV, (+1/0) 1.05 eV, (0/−1) 0.84 eV and (−1/−3) 0.15 eV below HSE06's conduction-band bottom.", "At a charge of +3, with two unpaired electrons and 97% of the atoms' spin on one Cr, it has 4 O at 1.74 to 1.79 Å, where Li had 4 O at 1.87 to 2.00 Å. At a charge of +2, with three unpaired electrons and 63% of the atoms' spin on one Cr, it has 4 O at 1.76 to 1.82 Å, where Li had 4 O at 1.87 to 2.00 Å. At a charge of +4, with one unpaired electron and 89% of the atoms' spin on one Cr, it has 4 O at 1.68 to 1.72 Å, where Li had 4 O at 1.87 to 2.00 Å. At a charge of +1, with two unpaired electrons and 97% of the atoms' spin on one Cr, it has 4 O at 1.75 to 1.83 Å, where Li had 4 O at 1.87 to 2.00 Å. At a charge of −1, with two unpaired electrons and 92% of the atoms' spin on one Cr, it has 4 O at 1.74 to 1.90 Å, where Li had 4 O at 1.87 to 2.00 Å, and lies 0.4 Å off the site.", "At a charge of +4, DD-RSH-CAM leaves a force of 1.9 eV/Å, net of any in the perfect cell, on an atom, so that state might gain up to some tenths of an eV by relaxing.", "At a charge of +3 at least one starting structure didn't settle, or rearranged the whole cell, and is left out. It didn't settle on every site, so a lower one may have been missed. Where Cr has a partly filled d or f shell, its levels are less sure, since its structures and spins come from semilocal functionals, and a hybrid too can misplace such a shell.", "In r²SCAN another spin lay about as low at a charge of +2. The hybrid may not have been run with that spin, so such a charge may be more stable than it seems here.", "The charge +2 is stable by only 0.04 eV, which is within this method's error, so it may not be stable at all. In the study in r²SCAN, the last hole at a charge of +4 is bound hardly more deeply, if at all, than one that traps itself in the perfect crystal, which gains 0.64 eV with its self-interaction avoided. So it may belong or pass to the host, and that charge may not be stable. In the study in r²SCAN, the last electron at a charge of −3 is bound hardly more deeply, if at all, than one that traps itself in the perfect crystal, which gains 0.67 eV with its self-interaction avoided. So it may belong or pass to the host, and that charge may not be stable. In our tests on nine oxides of Zn, Cd or main-group metals, DD-RSH-CAM's gap was always wider than the measured one, by 0.7 eV on average. So this gap may be too wide, and levels may lie nearer one edge or both than is given."]}, "run_times": {"this_property": ["Our DFT code, r²SCAN DFPT permittivity and Born charges with their ground state (15 atoms, 4×4×4 k-mesh, further k-points of its own for the field's response): 8 s on 16 vCPUs (AMD EPYC).", "Our DFT code, RPA@r²SCAN dielectric matrix at one q-point with its ground state (15 atoms, 4 k-points, 1,234 empty bands, 150 eV screening cutoff): 16 s on 16 vCPUs (Intel Xeon).", "Our DFT code, DD-RSH-CAM single point (15 atoms, 50 k-points): 21 s on 16 vCPUs (AMD EPYC).", "Our DFT code, DD-RSH-CAM's screened stand-in single point with band energies (15 atoms, 50 k-points, bands at 2 k-points): 34 s on 16 vCPUs (AMD EPYC).", "Our DFT code, r²SCAN single point (15 atoms, 4×4×4 k-mesh): 6 s on 4 vCPUs (AMD EPYC).", "Our DFT code, HSE06 single point with band energies (15 atoms, 50 k-points, bands at 2 k-points): 29 s on 16 vCPUs (AMD EPYC).", "Our DFT code, r²SCAN single point with band energies (15 atoms, 196 k-points, bands at 4 k-points): 7 s on 4 vCPUs (AMD EPYC).", "Our DFT code, r²SCAN DFPT Γ-point phonons, permittivity and Born charges with their ground state (15 atoms, 4×4×4 k-mesh, further k-points of its own for the field's response): 15 s on 16 vCPUs (AMD EPYC).", "pydefect, finite-size charge corrections, 66 runs: 2 to 3 s each on 4 vCPUs, summing to 2.7 min.", "Its runs, timed or not, include those on the perfect crystal, and the semilocal search for the defect's structures."]}}